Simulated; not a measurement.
{"material": "amorphous Sn₀.₉Ta₀.₁O₂.₀₅ on GaN", "family": "amorphous insulators on GaN and silicon carbide", "design": {"channel": "GaN", "host": "Sn", "guest": "Ta", "share": 0.1, "nitrogen": 0}, "what": "one periodic stack of amorphous Sn₀.₉Ta₀.₁O₂.₀₅ and GaN(0001), with two interfaces", "formula": "Ga120Sn34Ta4H18N120O87", "method": "Quenched from the melt with the learned potential PET-MAD, and partly relaxed in r²SCAN with the channel's inner planes held. The barriers use this stack's line-up, HSE06 edges for the channel, and dielectric-dependent PBE0 edges for the vibrating glass. The channel is two mirrored halves, whose backs are capped with hydrogen and face each other across a gap.", "check_against_measurements": {"summary": "Barriers for holes were compared with 18 photoemission values from three groups, mostly of simple oxides on GaN. A change of insulator within one group's values was 0.63 eV off, against 1.03 eV for predicting no change, but among the metal oxides alone it was hardly better than predicting no change. Barriers for electrons failed the same check (1.6 eV off, no better than no change), and oxynitrides, the interface's own dipole and the other properties are unchecked.", "properties": {"barrier for holes": {"bar": "missed, with an error in a change of 0.63 eV, where 0.5 was allowed and predicting no change gives 1.03", "least_change_taken_as_resolved": "0.65 eV"}}, "failed": {"barrier for electrons": "an error in a change of 1.63 eV, against a bar of 0.50 and 1.60 for predicting no change"}}, "known_limit": "Against 12 measured cases on GaN and SiC, ten of this method's conduction edges were within about 0.8 eV, as often high as low. MgO's was about 3 eV too low, and that of an oxide of Al and Ti 1.5 eV too high. So a change in the barrier for electrons between insulators was no better than predicting none.", "caveats": ["By our own rule, a cell is partly crystallised if its cations' strongest Bragg peak is over half a perfect crystal's. Glassy ones have 0.15 to 0.4 of it, and some lie between.", "The hybrid's gaps of these glasses can miss those of real films by about 2 eV either way. Silica's is 9.9 eV against a measured 8.9 (Afanas'ev and Stesmans, 2000), and MgO's barriers on GaN are 2.3 eV for holes and 0.1 for electrons, against a measured 1.2 and 2.8 (Supardan and colleagues, 2019)."], "quench_ps": 13.8, "partly_crystallised": false, "strongest_bragg_peak_of_the_cations": 0.266, "barriers_ev": {"electrons": -0.642, "holes": 0.897}, "r2scan_gap_at_one_k_point_ev": 1.689, "largest_force_left_ev_angstrom": 0.092, "structure_from_learned_potential": {"lattice_angstrom": [[9.567, 5.524, 0.0], [-9.567, 5.524, 0.0], [0.0, 0.0, 47.768]], "sites_fractional": [["Ga", 0.9992, 0.5028, 0.585], ["Ga", 0.1674, 0.8383, 0.5876], ["Ga", 0.9979, 0.0032, 0.5898], ["Ga", 0.1639, 0.334, 0.5863], ["Ga", 0.3323, 0.6701, 0.587], ["Ga", 0.3273, 0.1668, 0.5887], ["Ga", 0.4989, 0.5018, 0.5856], ["Ga", 0.6657, 0.8378, 0.5874], ["Ga", 0.498, 0.0055, 0.5922], ["Ga", 0.6632, 0.3352, 0.5868], ["Ga", 0.8304, 0.6708, 0.5854], ["Ga", 0.8327, 0.1692, 0.587], ["N", 0.1665, 0.6717, 0.5737], ["N", 0.3337, 0.0032, 0.5747], ["N", 0.1605, 0.1667, 0.5738], ["N", 0.3309, 0.5021, 0.5735], ["N", 0.4991, 0.839, 0.5754], ["N", 0.4939, 0.3326, 0.5738], ["N", 0.6635, 0.6707, 0.573], ["N", 0.8333, 0.002, 0.5743], ["N", 0.6643, 0.1667, 0.5749], ["N", 0.8322, 0.5037, 0.5729], ["N", 0.0005, 0.8383, 0.5745], ["N", 0.9982, 0.3354, 0.5732], ["Ga", 0.167, 0.6679, 0.5329], ["Ga", 0.3344, 0.0008, 0.534], ["Ga", 0.1656, 0.166, 0.5334], ["Ga", 0.3328, 0.5003, 0.5329], ["Ga", 0.5001, 0.8352, 0.534], ["Ga", 0.4986, 0.3325, 0.5332], ["Ga", 0.6661, 0.6674, 0.5326], ["Ga", 0.8342, 0.0002, 0.5335], ["Ga", 0.6655, 0.1655, 0.5339], ["Ga", 0.8329, 0.5002, 0.5326], ["Ga", 0.0008, 0.8349, 0.5335], ["Ga", 0.9997, 0.3331, 0.5327], ["N", 0.0, 0.5, 0.5196], ["N", 0.1667, 0.8333, 0.5196], ["N", 0.0, 0.0, 0.5196], ["N", 0.1667, 0.3333, 0.5196], ["N", 0.3333, 0.6667, 0.5196], ["N", 0.3333, 0.1667, 0.5196], ["N", 0.5, 0.5, 0.5196], ["N", 0.6667, 0.8333, 0.5196], ["N", 0.5, 0.0, 0.5196], ["N", 0.6667, 0.3333, 0.5196], ["N", 0.8333, 0.6667, 0.5196], ["N", 0.8333, 0.1667, 0.5196], ["Ga", 0.0, 0.5, 0.4786], ["Ga", 0.1667, 0.8333, 0.4786], ["Ga", 0.0, 0.0, 0.4786], ["Ga", 0.1667, 0.3333, 0.4786], ["Ga", 0.3333, 0.6667, 0.4786], ["Ga", 0.3333, 0.1667, 0.4786], ["Ga", 0.5, 0.5, 0.4786], ["Ga", 0.6667, 0.8333, 0.4786], ["Ga", 0.5, 0.0, 0.4786], ["Ga", 0.6667, 0.3333, 0.4786], ["Ga", 0.8333, 0.6667, 0.4786], ["Ga", 0.8333, 0.1667, 0.4786], ["N", 0.1667, 0.6667, 0.4652], ["N", 0.3333, 1.0, 0.4652], ["N", 0.1667, 0.1667, 0.4652], ["N", 0.3333, 0.5, 0.4652], ["N", 0.5, 0.8333, 0.4652], ["N", 0.5, 0.3333, 0.4652], ["N", 0.6667, 0.6667, 0.4652], ["N", 0.8333, 1.0, 0.4652], ["N", 0.6667, 0.1667, 0.4652], ["N", 0.8333, 0.5, 0.4652], ["N", 0.0, 0.8333, 0.4652], ["N", 1.0, 0.3333, 0.4652], ["Ga", 0.1667, 0.6667, 0.4243], ["Ga", 0.3333, 1.0, 0.4243], ["Ga", 0.1667, 0.1667, 0.4243], ["Ga", 0.3333, 0.5, 0.4243], ["Ga", 0.5, 0.8333, 0.4243], ["Ga", 0.5, 0.3333, 0.4243], ["Ga", 0.6667, 0.6667, 0.4243], ["Ga", 0.8333, 1.0, 0.4243], ["Ga", 0.6667, 0.1667, 0.4243], ["Ga", 0.8333, 0.5, 0.4243], ["Ga", 0.0, 0.8333, 0.4243], ["Ga", 1.0, 0.3333, 0.4243], ["N", 0.0, 0.5, 0.4109], ["N", 0.1667, 0.8333, 0.4109], ["N", 0.0, 0.0, 0.4109], ["N", 0.1667, 0.3333, 0.4109], ["N", 0.3333, 0.6667, 0.4109], ["N", 0.3333, 0.1667, 0.4109], ["N", 0.5, 0.5, 0.4109], ["N", 0.6667, 0.8333, 0.4109], ["N", 0.5, 0.0, 0.4109], ["N", 0.6667, 0.3333, 0.4109], ["N", 0.8333, 0.6667, 0.4109], ["N", 0.8333, 0.1667, 0.4109], ["Ga", 0.0, 0.5, 0.3699], ["Ga", 0.1667, 0.8333, 0.3699], ["Ga", 0.0, 0.0, 0.3699], ["Ga", 0.1667, 0.3333, 0.3699], ["Ga", 0.3333, 0.6667, 0.3699], ["Ga", 0.3333, 0.1667, 0.3699], ["Ga", 0.5, 0.5, 0.3699], ["Ga", 0.6667, 0.8333, 0.3699], ["Ga", 0.5, 0.0, 0.3699], ["Ga", 0.6667, 0.3333, 0.3699], ["Ga", 0.8333, 0.6667, 0.3699], ["Ga", 0.8333, 0.1667, 0.3699], ["N", 0.1667, 0.6667, 0.3565], ["N", 0.3333, 1.0, 0.3565], ["N", 0.1667, 0.1667, 0.3565], ["N", 0.3333, 0.5, 0.3565], ["N", 0.5, 0.8333, 0.3565], ["N", 0.5, 0.3333, 0.3565], ["N", 0.6667, 0.6667, 0.3565], ["N", 0.8333, 1.0, 0.3565], ["N", 0.6667, 0.1667, 0.3565], ["N", 0.8333, 0.5, 0.3565], ["N", 0.0, 0.8333, 0.3565], ["N", 1.0, 0.3333, 0.3565], ["H", 0.3333, 1.0, 0.3351], ["H", 0.1667, 0.1667, 0.3351], ["H", 0.3333, 0.5, 0.3351], ["H", 0.5, 0.8333, 0.3351], ["H", 0.6667, 0.6667, 0.3351], ["H", 0.6667, 0.1667, 0.3351], ["H", 0.8333, 0.5, 0.3351], ["H", 0.0, 0.8333, 0.3351], ["H", 1.0, 0.3333, 0.3351], ["Ga", 0.0012, 0.4985, 0.0007], ["Ga", 0.1663, 0.8325, 0.0026], ["Ga", 0.9965, 0.0011, 0.9997], ["Ga", 0.1648, 0.3339, 0.9992], ["Ga", 0.333, 0.6659, 0.999], ["Ga", 0.3317, 0.1675, 0.0005], ["Ga", 0.4977, 0.4985, 0.0003], ["Ga", 0.6662, 0.8348, 0.9994], ["Ga", 0.5, 0.0015, 0.0006], ["Ga", 0.6676, 0.3343, 0.998], ["Ga", 0.8382, 0.6689, 0.999], ["Ga", 0.8308, 0.1657, 0.0004], ["N", 0.168, 0.6662, 0.0142], ["N", 0.3331, 0.0018, 0.0139], ["N", 0.1655, 0.1676, 0.0132], ["N", 0.3329, 0.4997, 0.0137], ["N", 0.499, 0.8338, 0.013], ["N", 0.5012, 0.3331, 0.013], ["N", 0.6681, 0.6667, 0.0121], ["N", 0.8295, 0.999, 0.0141], ["N", 0.6654, 0.1695, 0.0134], ["N", 0.8333, 0.4997, 0.0128], ["N", 0.9995, 0.8347, 0.0137], ["N", 0.9984, 0.3304, 0.0137], ["Ga", 0.1674, 0.6662, 0.0545], ["Ga", 0.3337, 0.0007, 0.0546], ["Ga", 0.1664, 0.167, 0.054], ["Ga", 0.3331, 0.4999, 0.0541], ["Ga", 0.4998, 0.833, 0.0539], ["Ga", 0.5007, 0.3333, 0.0539], ["Ga", 0.6672, 0.6669, 0.0536], ["Ga", 0.8328, 0.9998, 0.0543], ["Ga", 0.6669, 0.1677, 0.0541], ["Ga", 0.8331, 0.4997, 0.0538], ["Ga", 0.9993, 0.8335, 0.0543], ["Ga", 0.0, 0.3326, 0.0543], ["N", 0.0, 0.5, 0.0678], ["N", 0.1667, 0.8333, 0.0678], ["N", 0.0, 0.0, 0.0678], ["N", 0.1667, 0.3333, 0.0678], ["N", 0.3333, 0.6667, 0.0678], ["N", 0.3333, 0.1667, 0.0678], ["N", 0.5, 0.5, 0.0678], ["N", 0.6667, 0.8333, 0.0678], ["N", 0.5, 0.0, 0.0678], ["N", 0.6667, 0.3333, 0.0678], ["N", 0.8333, 0.6667, 0.0678], ["N", 0.8333, 0.1667, 0.0678], ["Ga", 0.0, 0.5, 0.1087], ["Ga", 0.1667, 0.8333, 0.1087], ["Ga", 0.0, 0.0, 0.1087], ["Ga", 0.1667, 0.3333, 0.1087], ["Ga", 0.3333, 0.6667, 0.1087], ["Ga", 0.3333, 0.1667, 0.1087], ["Ga", 0.5, 0.5, 0.1087], ["Ga", 0.6667, 0.8333, 0.1087], ["Ga", 0.5, 0.0, 0.1087], ["Ga", 0.6667, 0.3333, 0.1087], ["Ga", 0.8333, 0.6667, 0.1087], ["Ga", 0.8333, 0.1667, 0.1087], ["N", 0.1667, 0.6667, 0.1221], ["N", 0.3333, 1.0, 0.1221], ["N", 0.1667, 0.1667, 0.1221], ["N", 0.3333, 0.5, 0.1221], ["N", 0.5, 0.8333, 0.1221], ["N", 0.5, 0.3333, 0.1221], ["N", 0.6667, 0.6667, 0.1221], ["N", 0.8333, 1.0, 0.1221], ["N", 0.6667, 0.1667, 0.1221], ["N", 0.8333, 0.5, 0.1221], ["N", 0.0, 0.8333, 0.1221], ["N", 1.0, 0.3333, 0.1221], ["Ga", 0.1667, 0.6667, 0.1631], ["Ga", 0.3333, 1.0, 0.1631], ["Ga", 0.1667, 0.1667, 0.1631], ["Ga", 0.3333, 0.5, 0.1631], ["Ga", 0.5, 0.8333, 0.1631], ["Ga", 0.5, 0.3333, 0.1631], ["Ga", 0.6667, 0.6667, 0.1631], ["Ga", 0.8333, 1.0, 0.1631], ["Ga", 0.6667, 0.1667, 0.1631], ["Ga", 0.8333, 0.5, 0.1631], ["Ga", 0.0, 0.8333, 0.1631], ["Ga", 1.0, 0.3333, 0.1631], ["N", 0.0, 0.5, 0.1765], ["N", 0.1667, 0.8333, 0.1765], ["N", 0.0, 0.0, 0.1765], ["N", 0.1667, 0.3333, 0.1765], ["N", 0.3333, 0.6667, 0.1765], ["N", 0.3333, 0.1667, 0.1765], ["N", 0.5, 0.5, 0.1765], ["N", 0.6667, 0.8333, 0.1765], ["N", 0.5, 0.0, 0.1765], ["N", 0.6667, 0.3333, 0.1765], ["N", 0.8333, 0.6667, 0.1765], ["N", 0.8333, 0.1667, 0.1765], ["Ga", 0.0, 0.5, 0.2175], ["Ga", 0.1667, 0.8333, 0.2175], ["Ga", 0.0, 0.0, 0.2175], ["Ga", 0.1667, 0.3333, 0.2175], ["Ga", 0.3333, 0.6667, 0.2175], ["Ga", 0.3333, 0.1667, 0.2175], ["Ga", 0.5, 0.5, 0.2175], ["Ga", 0.6667, 0.8333, 0.2175], ["Ga", 0.5, 0.0, 0.2175], ["Ga", 0.6667, 0.3333, 0.2175], ["Ga", 0.8333, 0.6667, 0.2175], ["Ga", 0.8333, 0.1667, 0.2175], ["N", 0.1667, 0.6667, 0.2309], ["N", 0.3333, 1.0, 0.2309], ["N", 0.1667, 0.1667, 0.2309], ["N", 0.3333, 0.5, 0.2309], ["N", 0.5, 0.8333, 0.2309], ["N", 0.5, 0.3333, 0.2309], ["N", 0.6667, 0.6667, 0.2309], ["N", 0.8333, 1.0, 0.2309], ["N", 0.6667, 0.1667, 0.2309], ["N", 0.8333, 0.5, 0.2309], ["N", 0.0, 0.8333, 0.2309], ["N", 1.0, 0.3333, 0.2309], ["H", 0.3333, 1.0, 0.2522], ["H", 0.1667, 0.1667, 0.2522], ["H", 0.3333, 0.5, 0.2522], ["H", 0.5, 0.8333, 0.2522], ["H", 0.6667, 0.6667, 0.2522], ["H", 0.6667, 0.1667, 0.2522], ["H", 0.8333, 0.5, 0.2522], ["H", 0.0, 0.8333, 0.2522], ["H", 1.0, 0.3333, 0.2522], ["Sn", 0.5042, 0.0354, 0.6706], ["O", 0.9767, 0.9967, 0.9625], ["Sn", 0.8387, 0.082, 0.8444], ["O", 0.097, 0.9075, 0.8606], ["Sn", 0.8191, 0.5012, 0.6434], ["O", 0.1612, 0.7823, 0.73], ["O", 0.1621, 0.3501, 0.6253], ["Sn", 0.8479, 0.2743, 0.771], ["O", 0.1742, 0.8373, 0.964], ["O", 0.2045, 0.5992, 0.8074], ["O", 0.8399, 0.5323, 0.7158], ["O", 0.4817, 0.6404, 0.6733], ["Ta", 0.1484, 0.5016, 0.9345], ["Sn", 0.8808, 0.4212, 0.8845], ["Ta", 0.0617, 0.2481, 0.7215], ["Sn", 0.5135, 0.2415, 0.8825], ["Sn", 0.3099, 0.4815, 0.8229], ["O", 0.4303, 0.689, 0.7316], ["Sn", 0.3884, 0.2342, 0.7015], ["O", 0.8542, 0.6565, 0.9602], ["O", 0.928, 0.7826, 0.7322], ["O", 0.3047, 0.1277, 0.8738], ["O", 0.8034, 0.1433, 0.9625], ["O", 0.8072, 0.6615, 0.6236], ["O", 0.6574, 0.8339, 0.9603], ["O", 0.9193, 0.2855, 0.7108], ["O", 0.4756, 0.0071, 0.6295], ["O", 0.0083, 0.3856, 0.909], ["O", 0.5011, 0.0051, 0.7176], ["O", 0.3838, 0.882, 0.7651], ["O", 0.7029, 0.2937, 0.9034], ["O", 0.47, 0.0828, 0.912], ["Sn", 0.1256, 0.9641, 0.7311], ["O", 0.4369, 0.5102, 0.791], ["Sn", 0.8299, 0.9866, 0.9382], ["O", 0.4953, 0.3568, 0.914], ["O", 0.6517, 0.651, 0.9189], ["O", 0.1605, 0.1449, 0.7104], ["Sn", 0.6547, 0.677, 0.6486], ["O", 0.6727, 0.3357, 0.9584], ["Sn", 0.3268, 0.4941, 0.6474], ["O", 0.1656, 0.8384, 0.6274], ["O", 0.9249, 0.1507, 0.753], ["Sn", 0.4992, 0.6713, 0.9358], ["O", 0.1641, 0.5082, 0.6671], ["O", 0.5769, 0.2462, 0.6893], ["O", 0.3251, 0.8277, 0.8621], ["O", 0.4863, 0.7966, 0.9085], ["O", 0.9973, 0.5033, 0.6241], ["O", 0.448, 0.6228, 0.8485], ["Ta", 0.0821, 0.0331, 0.8887], ["Sn", 0.6602, 0.1516, 0.9354], ["O", 0.333, 0.0697, 0.6754], ["Sn", 0.7704, 0.3297, 0.7057], ["O", 0.7397, 0.0565, 0.9122], ["O", 0.8243, 0.4003, 0.802], ["O", 0.6617, 0.3511, 0.6239], ["Sn", 0.0491, 0.1394, 0.7878], ["Sn", 0.3209, 0.3279, 0.9369], ["O", 0.652, 0.1271, 0.7907], ["O", 0.1827, 0.2811, 0.7571], ["O", 0.4551, 0.3971, 0.7316], ["O", 0.6449, 0.9433, 0.8503], ["Sn", 0.9957, 0.3319, 0.6508], ["Sn", 0.4842, 0.7902, 0.8683], ["O", 0.0696, 0.9066, 0.6861], ["O", 0.3625, 0.3769, 0.6786], ["O", 0.7932, 0.8297, 0.6751], ["Sn", 0.5064, 0.0985, 0.7588], ["O", 0.4945, 0.2428, 0.7859], ["Sn", 0.8888, 0.7212, 0.6918], ["O", 0.1505, 0.9138, 0.9152], ["Sn", 0.3536, 0.8088, 0.7221], ["Sn", 0.0241, 0.7235, 0.9331], ["O", 0.4928, 0.1106, 0.8475], ["Sn", 0.0071, 0.4433, 0.8256], ["Sn", 0.9712, 0.625, 0.7482], ["O", 0.4911, 0.0208, 0.9621], ["O", 0.1755, 0.3501, 0.9608], ["O", 0.6477, 0.3796, 0.8542], ["O", 0.6946, 0.2553, 0.7437], ["O", 0.8633, 0.1698, 0.6252], ["O", 0.2393, 0.2579, 0.809], ["O", 0.9148, 0.9216, 0.9083], ["O", 0.4951, 0.5301, 0.6241], ["O", 0.8878, 0.0128, 0.8111], ["O", 0.3154, 0.6587, 0.6256], ["Sn", 0.4049, 0.5266, 0.7106], ["O", 0.7133, 0.5608, 0.6725], ["O", 0.6851, 0.0394, 0.674], ["Sn", 0.1807, 0.6897, 0.651], ["O", 0.318, 0.4967, 0.9187], ["O", 0.0974, 0.005, 0.7695], ["O", 0.1433, 0.4066, 0.8462], ["O", 0.6837, 0.8472, 0.6264], ["O", 0.9877, 0.9881, 0.6295], ["O", 0.9802, 0.5536, 0.8549], ["Ta", 0.2844, 0.9645, 0.8514], ["Sn", 0.3699, 0.3234, 0.7742], ["O", 0.9969, 0.1763, 0.6737], ["O", 0.3391, 0.6526, 0.9609], ["O", 0.3328, 0.8171, 0.6787], ["O", 0.4949, 0.4868, 0.9611], ["O", 0.0299, 0.5005, 0.9634], ["O", 0.1598, 0.6639, 0.9198], ["O", 0.8396, 0.358, 0.6661], ["O", 0.1987, 0.429, 0.7147], ["O", 0.8651, 0.566, 0.911], ["O", 0.2867, 0.1604, 0.6254], ["Sn", 0.8273, 0.0094, 0.654], ["O", 0.989, 0.4597, 0.7542], ["Sn", 0.1636, 0.0032, 0.6494], ["Sn", 0.6425, 0.2593, 0.8216], ["Sn", 0.6813, 0.5023, 0.9343], ["O", 0.2727, 0.9457, 0.8127], ["O", 0.3466, 0.1117, 0.7374], ["O", 0.0004, 0.1104, 0.8663], ["O", 0.9903, 0.6477, 0.6666], ["Sn", 0.3185, 0.0009, 0.9407], ["O", 0.9854, 0.2858, 0.8001], ["Sn", 0.227, 0.7749, 0.7923], ["O", 0.1745, 0.1826, 0.9138], ["O", 0.8283, 0.2609, 0.849], ["O", 0.3265, 0.1674, 0.9609], ["O", 0.0311, 0.7107, 0.785]]}, "structure_after_r2scan": {"lattice_angstrom": [[9.567, 5.524, 0.0], [-9.567, 5.524, 0.0], [0.0, 0.0, 47.768]], "sites_fractional": [["Ga", 0.9995, 0.5015, 0.5849], ["Ga", 0.1676, 0.8366, 0.5872], ["Ga", 0.9978, 0.0016, 0.5895], ["Ga", 0.1636, 0.3325, 0.5863], ["Ga", 0.3327, 0.6687, 0.5868], ["Ga", 0.3274, 0.1656, 0.5885], ["Ga", 0.4989, 0.5006, 0.5852], ["Ga", 0.6657, 0.8363, 0.5871], ["Ga", 0.4983, 0.0039, 0.5917], ["Ga", 0.6628, 0.3337, 0.5867], ["Ga", 0.8308, 0.6695, 0.5852], ["Ga", 0.8328, 0.1676, 0.5871], ["N", 0.1667, 0.6703, 0.5737], ["N", 0.3339, 0.002, 0.5746], ["N", 0.1606, 0.1656, 0.5738], ["N", 0.3306, 0.5006, 0.5735], ["N", 0.4992, 0.8375, 0.5752], ["N", 0.494, 0.3315, 0.5738], ["N", 0.6641, 0.6696, 0.573], ["N", 0.8332, 0.0008, 0.5743], ["N", 0.6648, 0.1657, 0.5749], ["N", 0.8325, 0.5024, 0.573], ["N", 0.0007, 0.8372, 0.5745], ["N", 0.9982, 0.3341, 0.5733], ["Ga", 0.167, 0.6678, 0.5328], ["Ga", 0.3345, 0.0008, 0.5338], ["Ga", 0.1658, 0.166, 0.5333], ["Ga", 0.3327, 0.5, 0.5328], ["Ga", 0.5002, 0.835, 0.5338], ["Ga", 0.4986, 0.3323, 0.5331], ["Ga", 0.6663, 0.6675, 0.5325], ["Ga", 0.8341, 0.0001, 0.5333], ["Ga", 0.6657, 0.1655, 0.5338], ["Ga", 0.8329, 0.5, 0.5326], ["Ga", 0.0008, 0.8348, 0.5333], ["Ga", 0.9997, 0.3329, 0.5326], ["N", 0.0, 0.5, 0.5196], ["N", 0.1667, 0.8333, 0.5196], ["N", 0.0, 0.0, 0.5196], ["N", 0.1667, 0.3333, 0.5196], ["N", 0.3333, 0.6667, 0.5196], ["N", 0.3333, 0.1667, 0.5196], ["N", 0.5, 0.5, 0.5196], ["N", 0.6667, 0.8333, 0.5196], ["N", 0.5, 0.0, 0.5196], ["N", 0.6667, 0.3333, 0.5196], ["N", 0.8333, 0.6667, 0.5196], ["N", 0.8333, 0.1667, 0.5196], ["Ga", 0.0, 0.5, 0.4786], ["Ga", 0.1667, 0.8333, 0.4786], ["Ga", 0.0, 0.0, 0.4786], ["Ga", 0.1667, 0.3333, 0.4786], ["Ga", 0.3333, 0.6667, 0.4786], ["Ga", 0.3333, 0.1667, 0.4786], ["Ga", 0.5, 0.5, 0.4786], ["Ga", 0.6667, 0.8333, 0.4786], ["Ga", 0.5, 0.0, 0.4786], ["Ga", 0.6667, 0.3333, 0.4786], ["Ga", 0.8333, 0.6667, 0.4786], ["Ga", 0.8333, 0.1667, 0.4786], ["N", 0.1667, 0.6667, 0.4652], ["N", 0.3333, 1.0, 0.4652], ["N", 0.1667, 0.1667, 0.4652], ["N", 0.3333, 0.5, 0.4652], ["N", 0.5, 0.8333, 0.4652], ["N", 0.5, 0.3333, 0.4652], ["N", 0.6667, 0.6667, 0.4652], ["N", 0.8333, 1.0, 0.4652], ["N", 0.6667, 0.1667, 0.4652], ["N", 0.8333, 0.5, 0.4652], ["N", 0.0, 0.8333, 0.4652], ["N", 1.0, 0.3333, 0.4652], ["Ga", 0.1667, 0.6667, 0.4243], ["Ga", 0.3333, 1.0, 0.4243], ["Ga", 0.1667, 0.1667, 0.4243], ["Ga", 0.3333, 0.5, 0.4243], ["Ga", 0.5, 0.8333, 0.4243], ["Ga", 0.5, 0.3333, 0.4243], ["Ga", 0.6667, 0.6667, 0.4243], ["Ga", 0.8333, 1.0, 0.4243], ["Ga", 0.6667, 0.1667, 0.4243], ["Ga", 0.8333, 0.5, 0.4243], ["Ga", 0.0, 0.8333, 0.4243], ["Ga", 1.0, 0.3333, 0.4243], ["N", 0.0, 0.5, 0.4109], ["N", 0.1667, 0.8333, 0.4109], ["N", 0.0, 0.0, 0.4109], ["N", 0.1667, 0.3333, 0.4109], ["N", 0.3333, 0.6667, 0.4109], ["N", 0.3333, 0.1667, 0.4109], ["N", 0.5, 0.5, 0.4109], ["N", 0.6667, 0.8333, 0.4109], ["N", 0.5, 0.0, 0.4109], ["N", 0.6667, 0.3333, 0.4109], ["N", 0.8333, 0.6667, 0.4109], ["N", 0.8333, 0.1667, 0.4109], ["Ga", 0.0, 0.5, 0.3699], ["Ga", 0.1667, 0.8333, 0.3699], ["Ga", 0.0, 0.0, 0.3699], ["Ga", 0.1667, 0.3333, 0.3699], ["Ga", 0.3333, 0.6667, 0.3699], ["Ga", 0.3333, 0.1667, 0.3699], ["Ga", 0.5, 0.5, 0.3699], ["Ga", 0.6667, 0.8333, 0.3699], ["Ga", 0.5, 0.0, 0.3699], ["Ga", 0.6667, 0.3333, 0.3699], ["Ga", 0.8333, 0.6667, 0.3699], ["Ga", 0.8333, 0.1667, 0.3699], ["N", 0.1667, 0.6667, 0.3565], ["N", 0.3333, 1.0, 0.3565], ["N", 0.1667, 0.1667, 0.3565], ["N", 0.3333, 0.5, 0.3565], ["N", 0.5, 0.8333, 0.3565], ["N", 0.5, 0.3333, 0.3565], ["N", 0.6667, 0.6667, 0.3565], ["N", 0.8333, 1.0, 0.3565], ["N", 0.6667, 0.1667, 0.3565], ["N", 0.8333, 0.5, 0.3565], ["N", 0.0, 0.8333, 0.3565], ["N", 1.0, 0.3333, 0.3565], ["H", 0.3333, 1.0, 0.3351], ["H", 0.1667, 0.1667, 0.3351], ["H", 0.3333, 0.5, 0.3351], ["H", 0.5, 0.8333, 0.3351], ["H", 0.6667, 0.6667, 0.3351], ["H", 0.6667, 0.1667, 0.3351], ["H", 0.8333, 0.5, 0.3351], ["H", 0.0, 0.8333, 0.3351], ["H", 1.0, 0.3333, 0.3351], ["Ga", 0.0051, 0.4992, 0.0002], ["Ga", 0.1693, 0.8306, 0.0033], ["Ga", 0.999, 0.0004, 0.0], ["Ga", 0.1683, 0.3319, 0.9995], ["Ga", 0.3365, 0.6645, 0.9991], ["Ga", 0.3341, 0.1652, 0.001], ["Ga", 0.5002, 0.4965, 0.0004], ["Ga", 0.6692, 0.8334, 0.9995], ["Ga", 0.5021, 0.9999, 0.0008], ["Ga", 0.6701, 0.3319, 0.9982], ["Ga", 0.8398, 0.6665, 0.999], ["Ga", 0.8324, 0.1639, 0.0004], ["N", 0.1714, 0.6643, 0.0144], ["N", 0.3358, 0.0004, 0.0142], ["N", 0.1683, 0.1663, 0.0135], ["N", 0.3356, 0.4982, 0.0137], ["N", 0.5018, 0.8325, 0.0129], ["N", 0.5037, 0.3315, 0.0129], ["N", 0.6702, 0.665, 0.0121], ["N", 0.8317, 0.998, 0.0142], ["N", 0.6673, 0.1677, 0.0135], ["N", 0.8361, 0.4977, 0.0127], ["N", 0.0015, 0.8331, 0.0135], ["N", 0.0011, 0.3305, 0.013], ["Ga", 0.1677, 0.6657, 0.0547], ["Ga", 0.3341, 0.0006, 0.0548], ["Ga", 0.1666, 0.1669, 0.0542], ["Ga", 0.3334, 0.4998, 0.0542], ["Ga", 0.5001, 0.8329, 0.0539], ["Ga", 0.5011, 0.3333, 0.054], ["Ga", 0.6674, 0.6667, 0.0537], ["Ga", 0.8328, 0.9997, 0.0544], ["Ga", 0.667, 0.1675, 0.0542], ["Ga", 0.8335, 0.4994, 0.0538], ["Ga", 0.9993, 0.8333, 0.0543], ["Ga", 0.0003, 0.3329, 0.054], ["N", 0.0, 0.5, 0.0678], ["N", 0.1667, 0.8333, 0.0678], ["N", 0.0, 0.0, 0.0678], ["N", 0.1667, 0.3333, 0.0678], ["N", 0.3333, 0.6667, 0.0678], ["N", 0.3333, 0.1667, 0.0678], ["N", 0.5, 0.5, 0.0678], ["N", 0.6667, 0.8333, 0.0678], ["N", 0.5, 0.0, 0.0678], ["N", 0.6667, 0.3333, 0.0678], ["N", 0.8333, 0.6667, 0.0678], ["N", 0.8333, 0.1667, 0.0678], ["Ga", 0.0, 0.5, 0.1087], ["Ga", 0.1667, 0.8333, 0.1087], ["Ga", 0.0, 0.0, 0.1087], ["Ga", 0.1667, 0.3333, 0.1087], ["Ga", 0.3333, 0.6667, 0.1087], ["Ga", 0.3333, 0.1667, 0.1087], ["Ga", 0.5, 0.5, 0.1087], ["Ga", 0.6667, 0.8333, 0.1087], ["Ga", 0.5, 0.0, 0.1087], ["Ga", 0.6667, 0.3333, 0.1087], ["Ga", 0.8333, 0.6667, 0.1087], ["Ga", 0.8333, 0.1667, 0.1087], ["N", 0.1667, 0.6667, 0.1221], ["N", 0.3333, 1.0, 0.1221], ["N", 0.1667, 0.1667, 0.1221], ["N", 0.3333, 0.5, 0.1221], ["N", 0.5, 0.8333, 0.1221], ["N", 0.5, 0.3333, 0.1221], ["N", 0.6667, 0.6667, 0.1221], ["N", 0.8333, 1.0, 0.1221], ["N", 0.6667, 0.1667, 0.1221], ["N", 0.8333, 0.5, 0.1221], ["N", 0.0, 0.8333, 0.1221], ["N", 1.0, 0.3333, 0.1221], ["Ga", 0.1667, 0.6667, 0.1631], ["Ga", 0.3333, 1.0, 0.1631], ["Ga", 0.1667, 0.1667, 0.1631], ["Ga", 0.3333, 0.5, 0.1631], ["Ga", 0.5, 0.8333, 0.1631], ["Ga", 0.5, 0.3333, 0.1631], ["Ga", 0.6667, 0.6667, 0.1631], ["Ga", 0.8333, 1.0, 0.1631], ["Ga", 0.6667, 0.1667, 0.1631], ["Ga", 0.8333, 0.5, 0.1631], ["Ga", 0.0, 0.8333, 0.1631], ["Ga", 1.0, 0.3333, 0.1631], ["N", 0.0, 0.5, 0.1765], ["N", 0.1667, 0.8333, 0.1765], ["N", 0.0, 0.0, 0.1765], ["N", 0.1667, 0.3333, 0.1765], ["N", 0.3333, 0.6667, 0.1765], ["N", 0.3333, 0.1667, 0.1765], ["N", 0.5, 0.5, 0.1765], ["N", 0.6667, 0.8333, 0.1765], ["N", 0.5, 0.0, 0.1765], ["N", 0.6667, 0.3333, 0.1765], ["N", 0.8333, 0.6667, 0.1765], ["N", 0.8333, 0.1667, 0.1765], ["Ga", 0.0, 0.5, 0.2175], ["Ga", 0.1667, 0.8333, 0.2175], ["Ga", 0.0, 0.0, 0.2175], ["Ga", 0.1667, 0.3333, 0.2175], ["Ga", 0.3333, 0.6667, 0.2175], ["Ga", 0.3333, 0.1667, 0.2175], ["Ga", 0.5, 0.5, 0.2175], ["Ga", 0.6667, 0.8333, 0.2175], ["Ga", 0.5, 0.0, 0.2175], ["Ga", 0.6667, 0.3333, 0.2175], ["Ga", 0.8333, 0.6667, 0.2175], ["Ga", 0.8333, 0.1667, 0.2175], ["N", 0.1667, 0.6667, 0.2309], ["N", 0.3333, 1.0, 0.2309], ["N", 0.1667, 0.1667, 0.2309], ["N", 0.3333, 0.5, 0.2309], ["N", 0.5, 0.8333, 0.2309], ["N", 0.5, 0.3333, 0.2309], ["N", 0.6667, 0.6667, 0.2309], ["N", 0.8333, 1.0, 0.2309], ["N", 0.6667, 0.1667, 0.2309], ["N", 0.8333, 0.5, 0.2309], ["N", 0.0, 0.8333, 0.2309], ["N", 1.0, 0.3333, 0.2309], ["H", 0.3333, 1.0, 0.2522], ["H", 0.1667, 0.1667, 0.2522], ["H", 0.3333, 0.5, 0.2522], ["H", 0.5, 0.8333, 0.2522], ["H", 0.6667, 0.6667, 0.2522], ["H", 0.6667, 0.1667, 0.2522], ["H", 0.8333, 0.5, 0.2522], ["H", 0.0, 0.8333, 0.2522], ["H", 1.0, 0.3333, 0.2522], ["Sn", 0.5044, 0.0284, 0.6702], ["O", 0.9855, 0.0052, 0.9628], ["Sn", 0.8512, 0.0728, 0.8467], ["O", 0.1049, 0.8878, 0.8623], ["Sn", 0.8194, 0.4975, 0.6431], ["O", 0.1583, 0.7746, 0.7286], ["O", 0.1617, 0.3456, 0.6255], ["Sn", 0.8449, 0.2681, 0.7712], ["O", 0.1873, 0.8285, 0.965], ["O", 0.2043, 0.592, 0.807], ["O", 0.8361, 0.5279, 0.7157], ["O", 0.4827, 0.6367, 0.6731], ["Ta", 0.1676, 0.4993, 0.9346], ["Sn", 0.8994, 0.4063, 0.8864], ["Ta", 0.0605, 0.2426, 0.7204], ["Sn", 0.5171, 0.2346, 0.8813], ["Sn", 0.3151, 0.481, 0.821], ["O", 0.429, 0.6821, 0.7308], ["Sn", 0.3887, 0.2289, 0.7002], ["O", 0.8599, 0.649, 0.9604], ["O", 0.9271, 0.7797, 0.7315], ["O", 0.309, 0.1127, 0.8736], ["O", 0.8047, 0.1409, 0.9625], ["O", 0.8081, 0.6585, 0.6236], ["O", 0.6672, 0.8291, 0.9603], ["O", 0.9244, 0.2898, 0.71], ["O", 0.4808, 0.0002, 0.6293], ["O", 0.0197, 0.3697, 0.9119], ["O", 0.5004, 0.995, 0.7168], ["O", 0.378, 0.8728, 0.764], ["O", 0.7075, 0.2887, 0.9018], ["O", 0.4729, 0.0782, 0.9121], ["Sn", 0.1262, 0.9602, 0.7301], ["O", 0.4361, 0.5077, 0.7882], ["Sn", 0.8366, 0.9878, 0.9383], ["O", 0.5028, 0.3493, 0.9137], ["O", 0.663, 0.6424, 0.9183], ["O", 0.1629, 0.1411, 0.7092], ["Sn", 0.6547, 0.6725, 0.6483], ["O", 0.6787, 0.33, 0.9582], ["Sn", 0.3269, 0.4912, 0.6471], ["O", 0.1649, 0.8339, 0.6272], ["O", 0.9231, 0.1471, 0.7519], ["Sn", 0.5135, 0.6644, 0.9361], ["O", 0.1639, 0.5039, 0.6671], ["O", 0.5765, 0.2402, 0.6891], ["O", 0.3348, 0.8141, 0.8621], ["O", 0.5005, 0.7879, 0.9084], ["O", 0.9987, 0.502, 0.6241], ["O", 0.4595, 0.6185, 0.8462], ["Ta", 0.0894, 0.0166, 0.8896], ["Sn", 0.6614, 0.1468, 0.935], ["O", 0.333, 0.0623, 0.6749], ["Sn", 0.7706, 0.3271, 0.7053], ["O", 0.7464, 0.0568, 0.912], ["O", 0.8166, 0.3803, 0.8041], ["O", 0.6608, 0.3487, 0.6239], ["Sn", 0.0492, 0.1357, 0.787], ["Sn", 0.3298, 0.3199, 0.9369], ["O", 0.6427, 0.1152, 0.7892], ["O", 0.1805, 0.2733, 0.7557], ["O", 0.4559, 0.3911, 0.7307], ["O", 0.6585, 0.9334, 0.8515], ["Sn", 0.9956, 0.3271, 0.6513], ["Sn", 0.4947, 0.7793, 0.8682], ["O", 0.069, 0.9016, 0.6854], ["O", 0.3642, 0.3725, 0.6776], ["O", 0.7927, 0.8249, 0.675], ["Sn", 0.5048, 0.0882, 0.7567], ["O", 0.4903, 0.2357, 0.784], ["Sn", 0.8884, 0.7171, 0.6913], ["O", 0.1486, 0.8948, 0.917], ["Sn", 0.3505, 0.7996, 0.7212], ["Sn", 0.0372, 0.6997, 0.9361], ["O", 0.5012, 0.097, 0.8476], ["Sn", 0.0071, 0.4284, 0.8269], ["Sn", 0.9699, 0.6231, 0.7476], ["O", 0.4945, 0.0163, 0.9621], ["O", 0.184, 0.3466, 0.961], ["O", 0.6171, 0.3674, 0.8497], ["O", 0.6934, 0.2479, 0.7429], ["O", 0.8644, 0.1666, 0.6254], ["O", 0.2415, 0.2544, 0.8074], ["O", 0.918, 0.9207, 0.9085], ["O", 0.4953, 0.5274, 0.6239], ["O", 0.8911, 0.0132, 0.8111], ["O", 0.3143, 0.6541, 0.6254], ["Sn", 0.4054, 0.5204, 0.71], ["O", 0.7126, 0.5561, 0.6723], ["O", 0.6852, 0.033, 0.674], ["Sn", 0.1782, 0.6835, 0.6505], ["O", 0.3298, 0.4897, 0.9186], ["O", 0.0962, 0.0002, 0.7684], ["O", 0.1544, 0.4024, 0.8458], ["O", 0.6847, 0.8432, 0.6263], ["O", 0.9884, 0.9862, 0.6294], ["O", 0.9838, 0.5408, 0.8563], ["Ta", 0.2914, 0.9495, 0.8519], ["Sn", 0.3678, 0.3191, 0.7726], ["O", 0.9949, 0.1701, 0.6742], ["O", 0.3503, 0.6468, 0.9609], ["O", 0.3311, 0.8099, 0.6781], ["O", 0.5008, 0.4814, 0.9611], ["O", 0.0458, 0.5212, 0.9625], ["O", 0.177, 0.6554, 0.9179], ["O", 0.8371, 0.3521, 0.6655], ["O", 0.1999, 0.4232, 0.714], ["O", 0.8794, 0.5515, 0.9124], ["O", 0.2889, 0.156, 0.6254], ["Sn", 0.8268, 0.004, 0.6537], ["O", 0.9813, 0.4563, 0.755], ["Sn", 0.1632, 0.998, 0.6488], ["Sn", 0.6199, 0.2481, 0.8186], ["Sn", 0.6928, 0.4947, 0.9335], ["O", 0.2779, 0.9361, 0.813], ["O", 0.3464, 0.1044, 0.7361], ["O", 0.0198, 0.0989, 0.8653], ["O", 0.9897, 0.6422, 0.6669], ["Sn", 0.3213, 0.9952, 0.9408], ["O", 0.9919, 0.2862, 0.7985], ["Sn", 0.2251, 0.7663, 0.7919], ["O", 0.1861, 0.1684, 0.9145], ["O", 0.8562, 0.2564, 0.853], ["O", 0.3316, 0.162, 0.9615], ["O", 0.0315, 0.7098, 0.7842]]}, "definitions": "The barrier for holes is the channel's valence edge less the insulator's, and that for electrons is the insulator's conduction edge less the channel's. By our own rule, the glass's valence edge passes over one filled level for every 20 anions, which in oxides usually puts it 0.2 to 0.7 eV under the highest, and with nitrogen can put it further. Its conduction edge passes over up to as many empty levels that are spread over fewer than ten atoms.", "run_times": ["r²SCAN and HSE06 on the channel's crystal (4 atoms): 11 s on 16 vCPUs (Intel Xeon).", "melt, quench and vibrations of the glass with PET-MAD, 6 runs (110 atoms): 2,074 to 2,955 s each on 4 vCPUs (AMD EPYC).", "r²SCAN relaxation of the glass in the DFT code, 6 runs (110 atoms): 148 to 590 s each on 16 vCPUs (AMD EPYC, Intel Xeon).", "levels of the glass in the DFT code, once with HSE06 and twice with dielectric-dependent PBE0, 6 runs (110 atoms): 333 to 994 s each on 16 vCPUs (AMD EPYC, Intel Xeon).", "melt and quench of the insulator on the channel with PET-MAD, 10 runs (293 atoms): 1,100 to 2,008 s each on 16 vCPUs (AMD EPYC).", "r²SCAN relaxation of the stack in the DFT code, 10 runs (383 atoms): 364 to 885 s each on 16 vCPUs (AMD EPYC, Intel Xeon)."]}